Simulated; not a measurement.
{"property": "core-level binding energies and their shifts (XPS)", "surface": "bare wurtzite ZnO(10-10)", "species": "What this step leaves on the surface.", "step": "Dissociative adsorption, on bare wurtzite ZnO(10-10): Hf(NMe₂)₄ dissociates at its bond to NMe₂", "equation": "Hf(NMe₂)₄ → Hf(NMe₂)₃* + NMe₂*", "notation": "A star marks what is bound to the surface. NMe₂ is dimethylamido.", "molecules": ["Hf(NMe₂)₄, tetrakis(dimethylamido)hafnium (TDMAH)"], "structure_from": "r²SCAN+rVV10 in our DFT code relaxed it, after a search with a learned potential. In that functional the step's energy is -3.89 eV, where a negative one is downhill. That doesn't show that the step occurs, and the product may have lower forms.", "series": ["Core levels after a step on several surfaces: Hf(NMe₂)₄ dissociates at its bond to NMe₂, changing the surface", "Core levels after a step on bare wurtzite ZnO(10-10): M(NMe₂)₄ dissociates at its bond to NMe₂, changing the central atom M", "Core levels after a step on bare wurtzite ZnO(10-10): HfL₄ dissociates at its bond to L, changing the ligand L", "Core levels after a step on bare wurtzite ZnO(10-10): Hf(NMe₂)₄ loses one NMe₂ after another, the first as it arrives from the gas, changing the number of ligands already lost"], "slab": "The slab was cut from the bulk crystal, with 4 bilayers, of which the lowest 2 are held. Its back is bare and relaxed. Here its cell has 64 Zn, 64 O, Hf, 8 C, 4 N and 24 H in all, on 1.34 nm², which makes 0.75 of the added species per nm².", "definition": "A binding energy is the energy that takes one electron out of that atom's core shell, with the other electrons relaxed and the nuclei held, as in the main line of an X-ray photoelectron spectrum (XPS). It counts from the clean face's vacuum level, with the substrate's own lines held where they are on the clean face, as spectra are aligned in practice. A measured spectrum counts from the sample's Fermi level, and so lies several eV lower, so it's the distances between the lines here, the substrate's included, that compare with one. A shift is this line less the other, so that a positive one is a higher binding energy. Its initial-state part is the change in the depth of the shell's Kohn–Sham level without a hole, and its final-state part is the rest, which is negative where the hole is better screened. Satellites, multiplets and vibrations are left out.", "method": "Plane-wave PAW DFT in VASP 6.6.1, in r²SCAN, HSE06 and PBEsol, all on that one structure, with a cutoff of 450 eV, real-space projectors, Gaussian smearing of 0.05 eV, the Γ point, and the Coulomb kernel cut off across the vacuum. The PAW files are Zn, O, Hf_sv_GW, C, N_GW and H. Each energy is the difference of two self-consistent total energies, with and without the hole (ΔSCF). The hole is spherical and has no spin, and the rest of the core is frozen. The runs have no spin. The electron leaves the slab. Our own classical correction turns the thin slab, with a hole in every cell, into a thick solid with one hole. It treats the hole as a charge in a layered dielectric (after Komsa and Pasquarello, Phys. Rev. Lett. 110, 095505, 2013), whose permittivity is the slab's own answer to a field in r²SCAN. With a hole the bands' fillings are held, with few or no empty bands, so VASP's warnings of too few bands and of their order are expected. The energy is minimised until a step gains under 3 meV, or for at most 16 steps (twice, if those still gain over 30), in PBEsol from the ground state's orbitals, and then in each other functional from the last one's. That aims at the state which grows out of the ground state, though where the hole pulls an empty level down, electrons can drift into it. Charges are Bader's, from critic2, and count the hole's own. They're only a rough guide to a shift, since a hole makes its atom's basin swell, and the border between two atoms of one element moves easily. So a species' gain of Bader electrons overstates what the hole draws from the slab, most of all where its atom is bonded to the surface. A bond here is a distance within about 0.4 Å of the sum of two covalent radii.", "scale": "The calculation gives only differences, so each functional is made to match one measured line of each element, which no shift depends on: Hf 4f7/2 at 14.2 eV from the Fermi level in hafnium (as given by the X-Ray Data Booklet), with HSE06 made to match r²SCAN on HfCl4 gas instead; N 1s at 405.52 eV in NH3 gas (as given by Jana and Herbert, 2023); C 1s at 290.84 eV in CH4 gas (as given by Wang and Chong, 2025); Zn 2p3/2 at 1021.8 eV from the Fermi level in zinc (as given by the X-Ray Data Booklet), with HSE06 made to match r²SCAN on ZnMe2 gas instead; O 1s at 539.9 eV in H2O gas (as given by Ozaki et al., 2016). ", "known_errors": "Our lab check was on OH, water and small molecules on oxides, half of them on TiO₂. r²SCAN missed 14 measured shifts between two lines of one element in one sample by 0.30 eV on average, or 11% of their mean size (HSE06 by 0.31 eV and PBEsol by 0.29 eV), and by 1.1 at most, and had the right sign in 14 of the 14 of 0.2 eV or more. It missed 4 distances between lines of unlike elements by 0.34 eV on average, or 0.16% (HSE06 by 0.26 eV and PBEsol by 0.53 eV), and by 0.5 at most. That met our own marks. It had no case like this one, with such a species on this sort of substrate, so these values' errors may be larger. A transition metal's own line in a compound is less sure: r²SCAN missed 6 measured shifts of Ti, Cr, Fe and Co between gases by 0.45 eV on average, or 18% (HSE06 by 0.30 eV). The scale of Hf and Zn is set in a metallic crystal, and carries over to other materials less well. On such scales r²SCAN's binding energies of gases were off from measurements by -0.1 to +0.1 eV for Sn, -1.2 to -0.3 eV for Ti, -1.1 to -0.3 eV for Cr, +0.3 to +0.4 eV for Fe and +0.2 to +0.9 eV for Co (at most 0.3%), and no other element was tested. A distance between such a line and another element's has that error too, and shifts between like compounds should be surer. On the molecules by which we chose the PAW files, r²SCAN's shifts differed on average from those of all-electron PySCF, whose whole core relaxes, by 0.04 eV for Hf (2%; 3 molecules; 0.25 eV in the final-state part alone), 0.04 eV for N (1%; 8 molecules; 0.02 eV in the final-state part alone), 0.05 eV for C (1%; 10 molecules; 0.03 eV in the final-state part alone), 0.14 eV for Zn (6%; 3 molecules; 0.29 eV in the final-state part alone) and 0.03 eV for O (2%; 8 molecules; 0.05 eV in the final-state part alone). In tests on a few insulators and semiconductors, a line moved by 0.03 eV on average and 0.16 at most with the holes twice as far apart, at the same coverage (21 holes, in PBEsol); by 0.03 eV on average and 0.10 at most with a thicker slab (9 holes, in PBEsol); by 0.01 eV on average and 0.08 at most with a finer k-mesh (15 holes, in PBEsol); by 0.03 eV on average and 0.13 at most with a cutoff of 600 eV and exact projectors (9 holes, in r²SCAN). Between our thin slabs of one compound, the distance of the substrate's own lines from each other varies by up to about 0.4 eV (0.7 in SrTiO₃). No shift of a surface species from a free molecule was checked against measurements, and such a one also has the error of the face's vacuum level. The lines are for this coverage, and include the field of the species in the other cells. In three PBEsol tests outside metals, a quarter of the coverage moved a line by 0.14 to 0.37 eV, or 14 to 27% of the species' change to the vacuum level. A line also depends on its structure: bonds 0.02 Å shorter moved one molecule's Hf 4f by 0.22 eV.", "substrate": {"about": "Its own lines are of a hole on one atom near the clean slab's middle, which is only 5 Å under its outermost atoms, moved by their initial-state shifts to the mean of that element's atoms there.", "binding_energy_eV": {"Zn 2p3/2": {"r²SCAN": 1026.1, "HSE06": 1026.16, "PBEsol": 1026.03}, "O 1s": {"r²SCAN": 535.47, "HSE06": 535.37, "PBEsol": 535.62}}, "electronic_permittivity_in_the_slab's_middle_in_r²SCAN": 4.6, "change_of_the_vacuum_level_from_the_clean_face's_in_r²SCAN_eV": -0.79}, "lines": [{"line": "Hf 4f7/2", "atom": "Hf1", "which_is": "Hf in C6H18HfN3, bonded to 3 N, and to 2 O of the surface", "atoms_like_it_with_itself": 1, "bond_lengths_ang": {"N": [2.04, 2.22, 2.23], "surface O": [2.03, 2.11]}, "height_over_the_clean_face's_outermost_heavy_atom_ang": 1.6, "binding_energy_eV": {"r²SCAN": 21.22, "HSE06": 21.22, "PBEsol": 20.91}, "shifts": [{"from": "free Hf(NMe2)4's Hf bonded to 4 N", "eV": {"r²SCAN": 1.02, "HSE06": 1.03, "PBEsol": 1.0}, "initial-state_part_in_r²SCAN_eV": 2.07, "final-state_part_in_r²SCAN_eV": -1.05}], "in_r²SCAN": {"bader_charge_without_and_with_the_hole_e": [2.44, 2.44], "species'_gain_of_bader_electrons_with_the_hole": 0.41, "correction_for_the_hole's_images_already_included_eV": 2.76}}, {"line": "N 1s", "atom": "N2", "which_is": "N in C6H18HfN3, bonded to 2 C and Hf, and to Zn of the surface", "atoms_like_it_with_itself": 2, "bond_lengths_ang": {"C": [1.47, 1.47], "Hf": [2.23], "surface Zn": [2.03]}, "height_over_the_clean_face's_outermost_heavy_atom_ang": 2.0, "binding_energy_eV": {"r²SCAN": 403.54, "HSE06": 403.6, "PBEsol": 403.73}, "shifts": [{"from": "free Hf(NMe2)4's N bonded to 2 C and Hf", "eV": {"r²SCAN": 0.59, "HSE06": 0.6, "PBEsol": 0.6}, "initial-state_part_in_r²SCAN_eV": 1.76, "final-state_part_in_r²SCAN_eV": -1.17}], "in_r²SCAN": {"bader_charge_without_and_with_the_hole_e": [-1.25, -1.2], "species'_gain_of_bader_electrons_with_the_hole": 0.27, "range_of_the_like_atoms'_initial-state_shifts_from_this_one_eV": [0.0, 0.08], "correction_for_the_hole's_images_already_included_eV": 2.77}}, {"line": "C 1s", "atom": "C3", "which_is": "C in C2H6N, bonded to 3 H and N", "atoms_like_it_with_itself": 1, "bond_lengths_ang": {"H": [1.09, 1.1, 1.1], "N": [1.45]}, "height_over_the_clean_face's_outermost_heavy_atom_ang": 2.6, "binding_energy_eV": {"r²SCAN": 289.87, "HSE06": 289.85, "PBEsol": 289.91}, "shifts": [{"from": "free Hf(NMe2)4's C bonded to 3 H and N (the mean of 8 such atoms, at 290.92 eV in r²SCAN, which lie from 290.85 to 290.98)", "eV": {"r²SCAN": -1.04, "HSE06": -1.09, "PBEsol": -0.98}, "initial-state_part_in_r²SCAN_eV": 0.08, "final-state_part_in_r²SCAN_eV": -1.12}], "in_r²SCAN": {"bader_charge_without_and_with_the_hole_e": [0.36, -0.74], "species'_gain_of_bader_electrons_with_the_hole": 0.2, "correction_for_the_hole's_images_already_included_eV": 2.8}}, {"line": "C 1s", "atom": "C4", "which_is": "C in C2H6N, bonded to 3 H and N", "atoms_like_it_with_itself": 1, "bond_lengths_ang": {"H": [1.09, 1.1, 1.16], "N": [1.42]}, "height_over_the_clean_face's_outermost_heavy_atom_ang": 2.2, "binding_energy_eV": {"r²SCAN": 290.33, "HSE06": 290.38, "PBEsol": 290.32}, "shifts": [{"from": "free Hf(NMe2)4's C bonded to 3 H and N (the mean of 8 such atoms, at 290.92 eV in r²SCAN, which lie from 290.85 to 290.98)", "eV": {"r²SCAN": -0.58, "HSE06": -0.56, "PBEsol": -0.58}, "initial-state_part_in_r²SCAN_eV": 0.82, "final-state_part_in_r²SCAN_eV": -1.4}], "in_r²SCAN": {"bader_charge_without_and_with_the_hole_e": [0.41, -0.72], "species'_gain_of_bader_electrons_with_the_hole": 0.2, "correction_for_the_hole's_images_already_included_eV": 2.73}}, {"line": "N 1s", "atom": "N5", "which_is": "N in C2H6N, bonded to 2 C, and to Zn of the surface", "atoms_like_it_with_itself": 1, "bond_lengths_ang": {"C": [1.42, 1.45], "surface Zn": [1.91]}, "height_over_the_clean_face's_outermost_heavy_atom_ang": 2.0, "binding_energy_eV": {"r²SCAN": 402.29, "HSE06": 402.24, "PBEsol": 402.52}, "shifts": [{"from": "free Hf(NMe2)4's N bonded to 2 C and Hf", "eV": {"r²SCAN": -0.67, "HSE06": -0.76, "PBEsol": -0.61}, "initial-state_part_in_r²SCAN_eV": 0.47, "final-state_part_in_r²SCAN_eV": -1.14}], "in_r²SCAN": {"bader_charge_without_and_with_the_hole_e": [-1.22, -1.17], "species'_gain_of_bader_electrons_with_the_hole": 0.3, "correction_for_the_hole's_images_already_included_eV": 2.72}}, {"line": "N 1s", "atom": "N6", "which_is": "N in C6H18HfN3, bonded to 2 C and Hf", "atoms_like_it_with_itself": 1, "bond_lengths_ang": {"C": [1.44, 1.45], "Hf": [2.04]}, "height_over_the_clean_face's_outermost_heavy_atom_ang": 3.5, "binding_energy_eV": {"r²SCAN": 402.87, "HSE06": 402.9, "PBEsol": 403.07}, "shifts": [{"from": "free Hf(NMe2)4's N bonded to 2 C and Hf", "eV": {"r²SCAN": -0.09, "HSE06": -0.1, "PBEsol": -0.06}, "initial-state_part_in_r²SCAN_eV": 0.92, "final-state_part_in_r²SCAN_eV": -1.01}], "in_r²SCAN": {"bader_charge_without_and_with_the_hole_e": [-1.29, -1.2], "species'_gain_of_bader_electrons_with_the_hole": 0.26, "correction_for_the_hole's_images_already_included_eV": 2.93}}, {"line": "C 1s", "atom": "C7", "which_is": "C in C6H18HfN3, bonded to 3 H and N", "atoms_like_it_with_itself": 6, "bond_lengths_ang": {"H": [1.1, 1.1, 1.1], "N": [1.45]}, "height_over_the_clean_face's_outermost_heavy_atom_ang": 3.6, "binding_energy_eV": {"r²SCAN": 290.8, "HSE06": 290.81, "PBEsol": 290.79}, "shifts": [{"from": "free Hf(NMe2)4's C bonded to 3 H and N (the mean of 8 such atoms, at 290.92 eV in r²SCAN, which lie from 290.85 to 290.98)", "eV": {"r²SCAN": -0.11, "HSE06": -0.13, "PBEsol": -0.1}, "initial-state_part_in_r²SCAN_eV": 0.94, "final-state_part_in_r²SCAN_eV": -1.05}], "in_r²SCAN": {"bader_charge_without_and_with_the_hole_e": [0.41, -0.75], "species'_gain_of_bader_electrons_with_the_hole": 0.21, "range_of_the_like_atoms'_initial-state_shifts_from_this_one_eV": [-0.38, 0.36], "correction_for_the_hole's_images_already_included_eV": 2.95}}, {"line": "Zn 2p3/2", "atom": "Zn8", "which_is": "surface Zn bonded to 2 O, and to N of the species", "atoms_like_it_with_itself": 1, "bond_lengths_ang": {"O": [1.94, 2.0], "species N": [1.91]}, "height_over_the_clean_face's_outermost_heavy_atom_ang": 0.2, "binding_energy_eV": {"r²SCAN": 1026.45, "HSE06": 1026.47, "PBEsol": 1026.38}, "shifts": [{"from": "the substrate's own line", "eV": {"r²SCAN": 0.35, "HSE06": 0.31, "PBEsol": 0.35}, "initial-state_part_in_r²SCAN_eV": 0.51, "final-state_part_in_r²SCAN_eV": -0.16}], "in_r²SCAN": {"bader_charge_without_and_with_the_hole_e": [1.21, 1.78], "correction_for_the_hole's_images_already_included_eV": 2.59}}, {"line": "O 1s", "atom": "O9", "which_is": "surface O bonded to 2 Zn, and to Hf of the species", "atoms_like_it_with_itself": 1, "bond_lengths_ang": {"Zn": [2.05, 2.09], "species Hf": [2.03]}, "height_over_the_clean_face's_outermost_heavy_atom_ang": 0.3, "binding_energy_eV": {"r²SCAN": 535.64, "HSE06": 535.59, "PBEsol": 535.77}, "shifts": [{"from": "the substrate's own line", "eV": {"r²SCAN": 0.17, "HSE06": 0.21, "PBEsol": 0.15}, "initial-state_part_in_r²SCAN_eV": 0.27, "final-state_part_in_r²SCAN_eV": -0.1}], "in_r²SCAN": {"bader_charge_without_and_with_the_hole_e": [-1.29, -0.81], "correction_for_the_hole's_images_already_included_eV": 2.61}}, {"line": "Zn 2p3/2", "atom": "Zn10", "which_is": "surface Zn bonded to 3 O, and to N of the species", "atoms_like_it_with_itself": 1, "bond_lengths_ang": {"O": [1.91, 2.0, 2.01], "species N": [2.04]}, "height_over_the_clean_face's_outermost_heavy_atom_ang": 0.0, "binding_energy_eV": {"r²SCAN": 1026.08, "HSE06": 1026.13, "PBEsol": 1026.03}, "shifts": [{"from": "the substrate's own line", "eV": {"r²SCAN": -0.02, "HSE06": -0.03, "PBEsol": 0.0}, "initial-state_part_in_r²SCAN_eV": 0.02, "final-state_part_in_r²SCAN_eV": -0.04}], "in_r²SCAN": {"bader_charge_without_and_with_the_hole_e": [1.25, 1.82], "correction_for_the_hole's_images_already_included_eV": 2.59}}, {"line": "Zn 2p3/2", "atom": "Zn11", "which_is": "surface Zn bonded to 3 O, and to N of the species", "atoms_like_it_with_itself": 1, "bond_lengths_ang": {"O": [1.94, 1.95, 2.06], "species N": [2.03]}, "height_over_the_clean_face's_outermost_heavy_atom_ang": 0.0, "binding_energy_eV": {"r²SCAN": 1026.57, "HSE06": 1026.64, "PBEsol": 1026.49}, "shifts": [{"from": "the substrate's own line", "eV": {"r²SCAN": 0.47, "HSE06": 0.47, "PBEsol": 0.46}, "initial-state_part_in_r²SCAN_eV": 0.57, "final-state_part_in_r²SCAN_eV": -0.1}], "in_r²SCAN": {"bader_charge_without_and_with_the_hole_e": [1.23, 1.79], "correction_for_the_hole's_images_already_included_eV": 2.6}}, {"line": "O 1s", "atom": "O12", "which_is": "surface O bonded to 3 Zn, and to Hf of the species", "atoms_like_it_with_itself": 1, "bond_lengths_ang": {"Zn": [1.97, 1.99, 2.06], "species Hf": [2.11]}, "height_over_the_clean_face's_outermost_heavy_atom_ang": -0.1, "binding_energy_eV": {"r²SCAN": 535.36, "HSE06": 535.29, "PBEsol": 535.52}, "shifts": [{"from": "the substrate's own line", "eV": {"r²SCAN": -0.1, "HSE06": -0.08, "PBEsol": -0.1}, "initial-state_part_in_r²SCAN_eV": -0.19, "final-state_part_in_r²SCAN_eV": 0.09}], "in_r²SCAN": {"bader_charge_without_and_with_the_hole_e": [-1.29, -0.81], "correction_for_the_hole's_images_already_included_eV": 2.61}}], "agreement_of_the_functionals": {"shifts_whose_sign_they_agree_on": 8, "shifts_whose_sign_they_disagree_on": 0, "other_shifts_within_0.1_eV_of_zero_in_one_or_more": 4, "their_mean_span": "0.05 eV, or 11% of the shifts' mean size"}, "clean_face's_top_atoms'_binding_energies_in_r²SCAN_eV": ["O bonded to 3 Zn, 0.0 Å deep: 534.74", "Zn bonded to 3 O, 0.3 Å deep: 1026.92", "Zn bonded to 4 O, 0.8 Å deep: 1025.75", "O bonded to 4 Zn, 1.0 Å deep: 535.83"], "structure": {"about": "In Å, with z along the outward normal. The atoms with lines are numbered, and the rest of the species and the slab's nearest atoms follow.", "cell_ang": [[12.903, 0.0, 0.0], [0.0, 10.392, 0.0], [0.0, 0.0, 25.0]], "atoms": ["Hf1 0.00 0.00 0.00", "N2 -1.23 -1.81 0.42", "C3 2.52 -4.07 0.99", "C4 3.77 -2.12 0.62", "N5 2.51 -2.74 0.41", "N6 0.66 0.06 1.93", "C7 2.05 0.49 2.06", "Zn8 1.85 -2.48 -1.37", "O9 1.55 -0.15 -1.30", "Zn10 -1.31 3.01 -1.56", "Zn11 -1.35 -2.18 -1.57", "O12 -1.31 -0.12 -1.65", "H 4.11 -2.18 1.67", "H 4.64 -2.65 0.08", "H 3.80 -1.07 0.31", "H 3.33 -4.70 0.57", "H 1.59 -4.59 0.79", "H 2.68 -4.01 2.07", "C 0.08 -0.20 3.22", "H 0.11 0.68 3.87", "H -0.97 -0.50 3.12", "H 0.61 -1.01 3.74", "H 2.49 0.71 1.08", "H 2.66 -0.29 2.53", "H 2.14 1.40 2.67", "C 0.05 2.98 0.90", "N -0.83 2.05 0.18", "C -2.09 1.92 0.93", "H 1.05 3.00 0.44", "H 0.18 2.67 1.95", "H -0.34 4.00 0.87", "H -2.81 1.31 0.37", "H -1.93 1.47 1.92", "H -2.55 2.91 1.10", "C -0.66 -2.86 1.27", "C -2.64 -1.61 0.80", "H 0.43 -2.85 1.19", "H -0.92 -2.69 2.33", "H -1.05 -3.85 0.99", "H -3.13 -0.88 0.16", "H -3.20 -2.56 0.72", "H -2.73 -1.28 1.84", "O -1.38 4.91 -1.58", "O 0.27 -2.77 -2.47", "O -2.94 -2.81 -2.49", "Zn -3.03 0.42 -2.45", "Zn 5.05 -2.04 -1.76", "Zn 0.23 0.45 -2.76", "O 3.43 -2.75 -2.56", "O -2.96 2.38 -2.50", "O 0.27 2.38 -2.65", "Zn 3.30 0.33 -2.32", "O -4.62 -0.21 -1.59", "O 4.99 -0.17 -1.60", "O 1.83 5.07 -1.68", "Zn 1.83 3.27 -2.02", "Zn -4.60 -2.04 -1.94", "O 5.04 4.96 -1.60", "Zn 3.48 5.67 -2.44", "Zn 0.15 5.61 -2.44", "Zn -2.97 5.57 -2.38", "O -3.01 -0.23 -4.34", "Zn 0.25 -2.26 -4.38", "O 0.22 -0.29 -4.49", "Zn -2.98 -2.20 -4.40", "O -6.24 -2.81 -2.51"]}, "run_times": ["the ground state of a slab in VASP, in PBEsol and then r²SCAN and then HSE06, with its answer to a field (165 atoms): 6,592 s on 16 vCPUs (AMD EPYC).", "a core hole of a slab in VASP, in PBEsol and then r²SCAN and then HSE06, 12 runs (165 atoms): 2,713 to 5,654 s each on 16 vCPUs (AMD EPYC, Intel Xeon)."]}